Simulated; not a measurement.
{"formula": "C14H8N2O8", "space_group": "P-1", "property": "electric field gradients and quadrupole couplings", "method": {"name": "r²SCAN+rVV10", "program": "dft", "known_error": "In our tests on 74 crystals, 83 quadrupole couplings of various elements lay typically 10% from the measured ones, and within 25% four times in five, though small ones can be far off."}, "notes": ["The gradients are for atoms at rest. Vzz is the tensor's principal value of largest size. A coupling is the size of eQVzz/h, for the isotope's tabulated quadrupole moment Q (Stone, IAEA, INDC(NDS)-0833, 2021). A site's number counts its element's sites in the structure's order.", "Our tests had no ²H, and no ¹⁴N in a molecule. Where water or a CH₃, NH₃ or NH₄ group turns, a measured coupling is an average, and can be far smaller.", "The remaining notes are on the crystal's structure and ground state.", "In a crystal of molecules, the gap in r²SCAN+rVV10 was typically 35 to 45% narrower than by G₀W₀ in our tests."], "structure": {"cell": {"a": 5.089, "b": 5.082, "c": 12.203, "alpha": 90.08, "beta": 98.58, "gamma": 96.98}, "sites": [["C", "2i", 0.0185, 0.1015, 0.3982], ["C", "2i", 0.0792, 0.1665, 0.2853], ["C", "2i", 0.1523, 0.7882, 0.5414], ["C", "2i", 0.1649, 0.8974, 0.4378], ["C", "2i", 0.1913, 0.7929, 0.0816], ["C", "2i", 0.3231, 0.8287, 0.3511], ["C", "2i", 0.3698, 0.9912, 0.1612], ["H", "2i", 0.2112, 0.5232, 0.9734], ["H", "2i", 0.2676, 0.6309, 0.5727], ["H", "2i", 0.375, 0.1868, 0.1241], ["H", "2i", 0.4279, 0.0636, 0.8248], ["O", "2i", 0.0125, 0.6751, 0.7787], ["O", "2i", 0.0515, 0.2453, 0.9207], ["O", "2i", 0.3271, 0.6717, 0.0188], ["O", "2i", 0.4724, 0.6599, 0.3519], ["N", "2i", 0.2684, 1.0024, 0.2649]], "relaxed_in": "r²SCAN+rVV10", "starting_structure": "a measured one from the Crystallography Open Database"}, "values": {"sites": {"C1": {"Vzz_1e21_V_per_m2": 2.69, "asymmetry": 0.4}, "C2": {"Vzz_1e21_V_per_m2": 3.35, "asymmetry": 0.7}, "C3": {"Vzz_1e21_V_per_m2": 3.59, "asymmetry": 0.26}, "C4": {"Vzz_1e21_V_per_m2": 2.65, "asymmetry": 0.44}, "C5": {"Vzz_1e21_V_per_m2": 3.89, "asymmetry": 0.71}, "C6": {"Vzz_1e21_V_per_m2": 3.38, "asymmetry": 0.65}, "C7": {"Vzz_1e21_V_per_m2": 3.34, "asymmetry": 0.49}, "H1": {"Vzz_1e21_V_per_m2": 2.46, "asymmetry": 0.16, "isotope": "2H", "quadrupole_coupling_size_MHz": 0.17, "highest_NQR_line_MHz": 0.134}, "H2": {"Vzz_1e21_V_per_m2": 2.68, "asymmetry": 0.03, "isotope": "2H", "quadrupole_coupling_size_MHz": 0.185, "highest_NQR_line_MHz": 0.14}, "H3": {"Vzz_1e21_V_per_m2": 2.67, "asymmetry": 0.07, "isotope": "2H", "quadrupole_coupling_size_MHz": 0.185, "highest_NQR_line_MHz": 0.142}, "H4": {"Vzz_1e21_V_per_m2": 2.68, "asymmetry": 0.08, "isotope": "2H", "quadrupole_coupling_size_MHz": 0.185, "highest_NQR_line_MHz": 0.143}, "O1": {"Vzz_1e21_V_per_m2": -15.7, "asymmetry": 0.13, "isotope": "17O", "quadrupole_coupling_size_MHz": 9.72, "highest_NQR_line_MHz": 2.91}, "O2": {"Vzz_1e21_V_per_m2": -12.8, "asymmetry": 0.3, "isotope": "17O", "quadrupole_coupling_size_MHz": 7.93, "highest_NQR_line_MHz": 2.34}, "O3": {"Vzz_1e21_V_per_m2": 12.5, "asymmetry": 0.25, "isotope": "17O", "quadrupole_coupling_size_MHz": 7.71, "highest_NQR_line_MHz": 2.29}, "O4": {"Vzz_1e21_V_per_m2": -15.6, "asymmetry": 0.05, "isotope": "17O", "quadrupole_coupling_size_MHz": 9.68, "highest_NQR_line_MHz": 2.9}, "N": {"Vzz_1e21_V_per_m2": -6.95, "asymmetry": 0.21, "Vzz_axis": "at 88° to its shortest bond (to C)", "isotope": "14N", "quadrupole_coupling_size_MHz": 3.44, "highest_NQR_line_MHz": 2.76}}}, "ground_state": {"method": "r²SCAN+rVV10", "program": "dft", "energy_above_hull_meV_per_atom": 184, "magnetic_order": "none"}, "notes_on_the_results": {"notes": ["By Löwdin's projections, N's p orbital along the axis of Vzz holds 1.54 electrons, and the two across it 1.19 each on average. These counts move charge from anions to cations, so they compare only between sites with like neighbours, and to about 0.03 electron. In our tests such counts followed large changes of a gradient, but not always those of about 10%.", "The remaining notes are on the crystal's structure and ground state.", "Its volume ends 6% smaller than in the measured structure from which it began. The calculation leaves out thermal and zero-point expansion."]}, "run_times": {"this_property": ["r²SCAN+rVV10 single point with electric field gradients (32 atoms, 144 k-points): 26 s on 16 vCPUs (Intel Xeon).", "r²SCAN+rVV10 single point (32 atoms, 144 k-points): 14 s on 16 vCPUs (AMD EPYC).", "Together these used 11 vCPU-minutes."]}}